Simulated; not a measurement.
{"property": "migration barrier of a dopant or an impurity", "host": "ZnTe", "host_structure": "zinc-blende", "guest": "Ta", "defect": "interstitial Ta", "charge": 1, "unpaired_electrons": 2, "choice_of_charge": "A rough first look in r²SCAN tried the charges +4, +3, +2, +1 and 0. This one was taken as the lowest of those over part of the gap. It needn't be the stable one at a given Fermi level.", "definition": "The highest point of the lowest path that was found on which the guest can travel without end in at least one direction, counted from the defect's lowest form (a form is a relaxed local minimum), at a fixed charge and spin. As for diffusion in equilibrium, the path needn't pass through that form, though a guest that starts there has to get out of it first. The guest may take a host atom's site while that atom stays beside it (within 3.3 Å for the lowest form, unless the path has a lower one, and about 4.7 Å on the way, or 0.3 Å more in the larger cell). It leaves out the energy to form the defect, and any trapping at others.", "method": "Plane-wave PAW DFT in our DFT code, on the host's r²SCAN lattice, with the supercell fixed and all atoms free. Forms were relaxed from many starts and joined by climbing-image elastic bands, in r²SCAN at 420 eV, in 64 sites with 2×2×2 k-points. The search then went on from its low forms and hops in 128 sites with one mean-value k-point. In all it took 168 relaxations and 81 bands in r²SCAN. r²SCAN's barrier is from single points on the deciding structures, at 520 eV with 2×2×2 k-points. HSE06's adds to each of those the change from r²SCAN to HSE06 in the 64-site cell, where both relaxed the forms and the bands. HSE06 had no search of its own. The number of unpaired electrons was held, and a path on which it changes could be lower. A charged cell has a uniform background, and no correction, which would nearly cancel in a barrier. There is no zero-point, thermal, spin–orbit or added dispersion term.", "known_errors": "Against measured barriers of interstitials, r²SCAN missed 13 in covalent semiconductors, mostly silicon, by 0.11 eV on average (at worst 0.75 too low); 5 of H, Li and He in TiO₂, SnO₂ and In₂O₃ by 0.42 eV on average (at worst 1.15 too low); and 10 loosely measured ones, most in nitrides, by 0.43 eV on average (at worst 1.15 too low). HSE06 did about as well. None was of a halogen or in HfO₂, ZrO₂ or Al₂O₃, and a measured barrier can include trapping or be along a harder direction. The search can miss a lower form or path. A second one, with other random starts and twice the effort, moved 3 of 97 barriers by over 0.1 eV. VASP, on the same structures, came within 0.02 eV of 18 r²SCAN barriers of closed-shell defects in hosts with a gap, on average, and 0.11 at worst.", "doubts": ["Some of these results are doubtful; see the notes after them."], "migration_barrier_eV": {"r2SCAN": 1.34, "HSE06": 1.35}, "r2SCAN_barrier_is_for_travel": "in all three dimensions", "directions": {"about": "These are r²SCAN's as relaxed, and those by extent count from form A. Directions and planes are in the conventional cell, and stand for their equivalents, which together may span more dimensions than one path does. All but the lowest had a lighter search, and so are upper bounds.", "r2SCAN_barriers_by_extent_of_travel_eV": {"in all three dimensions": 1.37}, "if_it_never_rests_on_a_host_site": {"r2SCAN_barrier_eV": 1.38, "from_a_form_whose_r2SCAN_energy_is_eV": 0.18, "which_is": "Ta between the sites. Nearest to the guest are 4 Zn at 2.64 to 2.84 Å and 6 Te at 3.03 to 3.10 Å."}}, "path": {"about": "Structures and energies here are r²SCAN's as relaxed, before the final single points, and energies count from form A. A letter stands for all of a form's copies by symmetry, and a hop may be taken either way. Up to five of the lowest forms are listed, with those on the path. Other atoms than those named may lie well off their sites.", "forms": {"A": {"r2SCAN_energy_eV": 0.0, "is": "Ta on a site of Zn, with a displaced Zn atom 2.6 Å from it. Nearest to the guest are 1 Zn at 2.61 Å and 4 Te at 2.75 to 2.79 Å."}, "B": {"r2SCAN_energy_eV": 0.18, "is": "Ta between the sites. Nearest to the guest are 4 Zn at 2.64 to 2.84 Å and 6 Te at 3.03 to 3.10 Å."}, "C": {"r2SCAN_energy_eV": 0.65, "is": "Ta 0.4 Å from a site of Zn, with a displaced Zn atom 2.6 Å from it. Nearest to the guest are 1 Zn at 2.63 Å and 4 Te at 2.71 to 2.84 Å."}, "D": {"r2SCAN_energy_eV": 0.97, "is": "Ta between the sites, with a displaced Zn atom 2.6 Å from it. Nearest to the guest are 1 Zn at 2.60 Å, 3 Zn at 2.84 to 3.03 Å and 6 Te at 2.95 to 3.15 Å."}, "E": {"r2SCAN_energy_eV": 1.1, "is": "Ta between the sites. Nearest to the guest are 1 Zn at 2.56 Å, 4 Te at 2.73 to 3.06 Å and 2 Zn at 3.00 to 3.02 Å."}}, "hops": [{"hop": 1, "between": ["A", "B"], "largest_moves": "Zn by 2.8 Å and Ta by 2.6 Å", "r2SCAN_energies_along_it_eV": [0.0, 0.24, 1.12, 1.37, 1.24, 0.86, 0.57, 0.28, 0.2], "is_the_highest": true, "its_moments_or_occupations_change_on_the_way": true}], "a_sequence_of_hops_that_repeats": [1, 1], "at_the_highest_saddle": "Nearest to the guest are 1 Zn at 2.60 Å and 3 Te at 2.73 to 2.76 Å."}, "other_spins_with_energies_over_this_lowest_form": [{"unpaired_electrons": 0, "is_a_closed_shell": true, "lowest_form_eV": {"r2SCAN_in_the_smaller_cell": 0.56}, "top_of_its_path_eV": {"r2SCAN_in_the_smaller_cell": 1.74}}], "r2SCAN_as_relaxed_by_sites_in_the_supercell_eV": {"64": 1.34, "128": 1.37, "64, for the larger cell's form and saddle": 1.34}, "structures": {"about": "The cells are the host's r²SCAN ones. The atoms are those within 4.5 Å of the guest, in Å from it, as r²SCAN relaxed them. The saddle needn't lie beside the lowest form.", "space_group": "F-43m (216)", "conventional_cell_ang": [[6.114, 0.0, 0.0], [0.0, 6.114, 0.0], [0.0, 0.0, 6.114]], "supercell_ang": [[0.0, 12.227, 12.227], [12.227, 0.0, 12.227], [12.227, 12.227, 0.0]], "lowest_form": ["Ta 0.00 0.00 0.00", "Zn -1.51 -1.50 1.50", "Te 1.75 -1.50 1.50", "Te -1.50 -1.52 -1.74", "Te -1.50 1.74 1.52", "Te 1.61 1.61 -1.61", "Zn 0.22 -3.05 3.05", "Zn -3.05 -3.07 -0.22", "Zn -3.05 0.21 3.07", "Zn -2.99 3.23 -0.13", "Zn -2.99 0.13 -3.23", "Zn 0.14 3.23 3.00", "Zn 0.14 -3.00 -3.23", "Zn 3.24 0.13 3.00", "Zn 3.24 -3.00 -0.13", "Zn 3.16 3.15 -0.08", "Zn 0.09 3.16 -3.16", "Zn 3.16 0.08 -3.15"], "highest_saddle": ["Ta 0.00 0.00 0.00", "Zn -1.83 -0.06 1.84", "Te -2.31 -0.72 -1.27", "Te 1.28 -0.71 2.31", "Te 0.97 2.41 -0.95", "Zn -0.50 -2.15 -2.62", "Zn 2.63 -2.15 0.52", "Zn 2.55 0.95 -2.53", "Te 1.00 -3.62 -0.99", "Te -2.07 2.63 2.08", "Te 1.03 -0.59 -4.08", "Te 4.09 -0.59 -1.02", "Zn -3.64 -2.24 0.48", "Zn -0.46 -2.23 3.65"]}, "notes_on_the_results": {"doubts": ["The search reached its limit of time before it had tried every likely hop, so a lower path is likelier than usual."]}, "warnings_in_any_run_including_those_set_aside": {"cutoff_below_recommended": "The cutoff of 420 eV is below the recommended 500 eV.", "changed_orbitals": "An atom's p, d or f electrons moved to other orbitals or atoms between two SCF runs.", "neb_electronic_states": "The barrier may be based on energies from two different electronic states.", "lost_moment": "An atom or the cell lost its initial magnetic moment.", "neb_end_point": "The last end point has a residual force of 0.0792 eV/Å, so the barrier from this end point is underestimated."}, "run_times": ["a first look at one charge, with several r²SCAN relaxations side by side, in our DFT code (65 atoms): 3,218 s on 16 vCPUs (AMD EPYC).", "a stretch of the search, which is many r²SCAN relaxations and elastic bands, in our DFT code, 8 runs (65 to 129 atoms): 1,267 to 8,121 s each on 32 vCPUs (AMD EPYC, Intel Xeon).", "r²SCAN single point, in our DFT code, 7 runs (65 atoms): 54 to 431 s each on 16 vCPUs (AMD EPYC, Intel Xeon).", "a stretch of the search, which is many r²SCAN relaxations and elastic bands, in our DFT code, 11 runs (65 atoms): 2,558 to 7,384 s each on 16 vCPUs (Intel Xeon).", "r²SCAN single point, at the higher cutoff and on the finer mesh, in our DFT code, 5 runs (129 atoms): 493 to 794 s each on 16 vCPUs (AMD EPYC).", "relaxations in r²SCAN and then in HSE06, in our DFT code, 2 runs (65 atoms): 911 to 1,307 s each on 16 vCPUs (AMD EPYC).", "elastic bands in r²SCAN and then in HSE06, with their ends' relaxations, in our DFT code, 6 runs (65 atoms): 2,888 to 8,421 s each on 32 vCPUs (AMD EPYC, Intel Xeon).", "HSE06 single point, in our DFT code (65 atoms): 874 s on 16 vCPUs (AMD EPYC)."]}